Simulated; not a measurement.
{"formula": "Au5Zn3In", "space_group": "P6_3/mcm", "property": "electric field gradients and quadrupole couplings", "method": {"name": "r²SCAN", "program": "dft", "known_error": "These runs use's own PAW data, which differ from the ground state's."}, "notes": ["The gradients are for atoms at rest. Vzz is the tensor's principal value of largest size. A coupling is the size of eQVzz/h, for the isotope's tabulated quadrupole moment Q (Stone, IAEA, INDC(NDS)-0833, 2021). A site's number counts its element's sites in the structure's order.", "Spin–orbit coupling is left out, which can move the gradients at and beside Au and In. In our tests it moved some heavy elements' by next to nothing, and Bi's in Bi₂Se₃ by over half."], "caution": "Some of these results are doubtful; see the notes after them.", "values": {"sites": {"Au1": {"Vzz_1e21_V_per_m2": -9.79, "asymmetry": 0.0, "Vzz_axis": "along c (towards a neighbouring Au)", "isotope": "197Au", "quadrupole_coupling_size_MHz": 129, "highest_NQR_line_MHz": 64.7}, "Au2": {"Vzz_1e21_V_per_m2": 8.59, "asymmetry": 0.22, "Vzz_axis": "along c", "isotope": "197Au", "quadrupole_coupling_size_MHz": 114, "highest_NQR_line_MHz": 57.2}, "Zn": {"Vzz_1e21_V_per_m2": 3.54, "asymmetry": 0.41, "isotope": "67Zn", "quadrupole_coupling_size_MHz": 10.4, "highest_NQR_line_MHz": 3.04}, "In": {"Vzz_1e21_V_per_m2": null}}}, "structure": {"cell": {"a": 7.844, "c": 5.731}, "sites": [["Au", "4d", "1/3", "2/3", 0], ["Au", "6g", 0.3154, 0, 0.25], ["Zn", "6g", 0.642, 0, 0.25], ["In", "2b", 0, 0, 0]], "relaxed_in": "r²SCAN", "starting_structure": "a calculated one from the Alexandria database"}, "ground_state": {"method": "r²SCAN", "program": "dft", "energy_above_hull_meV_per_atom": 85, "magnetic_order": "none"}, "notes_on_the_results": {"notes": ["In 10²¹ V/m², Vzz comes out as +0.63 (asymmetry 0.00) at In. That isn't given as a value, since it changes much with the k-points.", "At Au1, a coarser mesh of k-points changes the gradient by 6%.", "At Au2, a coarser mesh of k-points changes the gradient by 9%.", "By Löwdin's projections in the DFT code, Au1's d orbitals hold 9.79 electrons, and dxy + dx²−y² − (dxz + dyz)/2 − dz² is +0.02, with z along the axis of Vzz; Au2's d orbitals hold 9.75 electrons, and dxy + dx²−y² − (dxz + dyz)/2 − dz² is −0.03, with z along the axis of Vzz. These counts move charge from anions to cations, so they compare only between sites with like neighbours, and to about 0.03 electron. A positive imbalance makes Vzz more positive, but uneven p orbitals, which aren't counted, often outweigh it.", "The gradient at Au1 and Au2 is less sure than the known error says. Those of linear gold(I) were 11 to 38% too small, and those of square-planar gold(III) up to 1.9 mm/s off, most of all where the measured one is near zero.", "At Zn, a coarser mesh of k-points may change the gradient by up to a quarter, or by 0.04 × 10²¹ V/m² where it is small."]}, "run_times": {"this_property": ["r²SCAN single point with electric field gradients (18 atoms, 704 k-points): 56 s on 4 vCPUs (Intel Xeon).", "r²SCAN single point with electric field gradients on a coarser k-mesh as a check (18 atoms, 441 k-points): 68 s on 4 vCPUs (Intel Xeon).", "r²SCAN single point (18 atoms, 441 k-points): 10 s on 16 vCPUs (AMD EPYC).", "Together these used 11 vCPU-minutes."]}}